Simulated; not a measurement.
{"formula": "Mg3P2", "space_group": "Ia-3", "property": "point defect", "of": {"defect": "interstitial H"}, "method": {"name": "HSE06 supercell at one k-point, with the atoms held where r²SCAN left them after a search in PBEsol, and corrected for its size", "program": "VASP 6.6.1, with our DFT code for the band gap and the permittivities, and pydefect 0.10.1 for the correction", "known_error": "Hydrogen's levels were 0.09 eV from measured ones on average in eight semiconductors."}, "notes": ["Only its likeliest places were calculated, so a lower one may have been missed. Only the nearest neighbours are listed, so longer bonds may be left out.", "The remaining notes are on the crystal's structure and ground state.", "The gap in r²SCAN is typically 20 to 30% too narrow, by our tests."], "structure": {"cell": {"a": 12.011}, "sites": [["Mg", "48e", 0.1038, 0.1362, 0.6299], ["P", "8a", 0, 0, 0], ["P", "24d", 0.2737, 0, 0.25]], "relaxed_in": "r²SCAN", "starting_structure": "a measured one from the Crystallography Open Database"}, "values": {"host_band_gap_eV": 2.24, "stable_charges": [1, -1], "transition_levels": [{"charges": "+1/-1", "above_valence_band_eV": 1.44, "below_conduction_band_eV": 0.8}]}, "ground_state": {"method": "r²SCAN", "program": "our DFT code", "energy_above_hull_meV_per_atom": 0, "magnetic_order": "none"}, "notes_on_the_results": {"notes": ["Charges from +1 to −1 were calculated, in a supercell of 80 atoms whose images lie 12.0 Å apart. There, at one mean-value k-point, away from Γ, VASP relaxed 13 defect structures with PBEsol, and then, with r²SCAN, the best at each charge that the defect held. A relaxation stops, often at its first step in the second functional, once it is predicted to gain under 4 meV more in the first or 8 meV in the second, and that gain is counted. One that runs out of steps may have up to 50 meV left. The size correction (after Kumagai and Oba) uses a static permittivity of 11.0.", "VASP then ran HSE06 on three of the defect's structures and on the perfect cell, with the atoms held. Those are the states that were stable in r²SCAN or might become so, and the hybrid hasn't tested any other charge. The valence-band top is the perfect cell's highest level, moved by r²SCAN's step from its k-point to the true top, and the gap of 2.2 eV is HSE06's by our DFT code.", "As the Fermi level rises through the gap, the defect's charge goes from +1 to −1. (+1/−1) lies 1.44 eV above the valence-band top and 0.80 eV below the conduction-band bottom. It takes more than one electron at once (negative U), and there the charge 0 lies 0.76 eV higher by a hydrogen-like estimate.", "Counting from the valence-band top, the study from r²SCAN's energies, in the same gap, has (+1/−1) at 1.44 eV.", "At a charge of +1, it has 1 P at 1.45 Å. At a charge of −1, it has 2 Mg at 1.92 Å."]}, "run_times": {"this_property": ["Our DFT code, r²SCAN single point (40 atoms, 3×3×3 k-mesh): 14 s on 4 vCPUs (AMD EPYC).", "Our DFT code, HSE06 single point (40 atoms, 3×3×3 k-mesh): 93 s on 32 vCPUs (AMD EPYC).", "Our DFT code, r²SCAN single point with band energies (40 atoms, 3×3×3 k-mesh, bands at 4 k-points): 8 s on 16 vCPUs (AMD EPYC).", "Our DFT code, r²SCAN DFPT Γ-point phonons, permittivity and Born charges with their ground state (40 atoms, 3×3×3 k-mesh, further k-points of its own for the field's response): 2.4 min on 16 vCPUs (AMD EPYC).", "pydefect, finite-size charge corrections, 15 runs: 2 to 4 s each on 4 vCPUs, summing to 37 s.", "Its runs, timed or not, include those on the perfect crystal, and the semilocal search for the defect's structures."]}}